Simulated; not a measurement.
{"formula": "VO2", "space_group": "P4/ncc", "property": "a calculation that gave no result", "of": {"calculation": "magnetocrystalline anisotropy", "settings": {"functional": "r2SCAN", "self-consistent": false}}, "method": {"name": "magnetocrystalline anisotropy, for the crystal as relaxed in r²SCAN+U (U = 1 eV on V)", "program": "dft"}, "notes": ["The remaining notes are on the crystal's structure and ground state.", "r²SCAN+U can choose the wrong magnetic order, or give one to a crystal that really has none.", "A U can give moments to a compound with one d electron that really has none, as it does the metal SrVO₃, and VO₂, whose ions really pair."], "caution": "The crystal's structure or ground state is in some doubt; see the notes after the results.", "structure": {"origin_choice": 2, "cell": {"a": 8.463, "c": 7.63}, "sites": [["V", "16g", 0.0475, 0.7272, 0.1256], ["O", "16g", 0.0905, 0.0889, 0.3757], ["O", "16g", 0.0981, 0.744, 0.3756]], "relaxed_in": "r²SCAN+U (U = 1 eV on V)", "starting_structure": "a calculated one from the Materials Project"}, "ground_state": {"method": "r²SCAN+U", "program": "dft", "energy_above_hull_meV_per_atom": 15, "magnetic_order": "antiferromagnetic"}, "notes_on_the_results": {"notes": ["The anisotropy is not settled, since the spins' response to spin–orbit coupling could not be solved in second variation. Self-consistent runs, which don't need that response, weren't made.", "The remaining notes are on the crystal's structure and ground state.", "The crystal lies 15 meV per atom above another structure of this formula, one from our own calculations in space group P2_1/c.", "Another structure of this formula, a measured one (COD 3000344) in space group P2_1/c, lies 6 meV per atom below the crystal."]}, "run_times": {"this_calculation": ["r²SCAN single point with force-theorem magnetic anisotropy, stopped by an error (48 atoms, 3×3×3 k-mesh, spin-polarised): 62 s on 16 vCPUs (AMD EPYC).", "r²SCAN single point, 2 runs (48 atoms, spin-polarised): 28 s (3×3×3 k-mesh) and 31 s (36 k-points) on 16 vCPUs (AMD EPYC).", "pymatgen, Ewald sums of magnetic dipoles: 1 s on 4 vCPUs (AMD EPYC).", "Together these used 32 vCPU-minutes."]}}